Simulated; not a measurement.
{"formula": "RbSm2CuSe4", "space_group": "Cmcm", "property": "lattice thermal conductivity", "of": {"temperature_K": 600}, "method": {"name": "the phonons' Boltzmann equation with three-phonon, four-phonon and isotope scattering, and wave-like tunnelling between branches, on forces from r²SCAN+rVV10", "program": "Our DFT code, phono3py 4.13 and FourPhonon 1.3, with our own scripts for the force constants", "known_error": "In our tests near 300 K, some in PBEsol, crystals that were too anharmonic for this method or had imaginary modes came out at 0.3 to 4 times the measured value."}, "notes": ["An element's sites are numbered in the order in which the structure lists them.", "Wavevectors q are in the reciprocal axes of the conventional cell.", "Our tests of these vibrations against measurement had no crystal with a partly filled 4f shell in the core.", "The remaining notes are on the crystal's structure and ground state.", "Sm is calculated as trivalent, with its 4f electrons held in the core, so their moment and levels are left out. Its PAW file is pslibrary's, regenerated with an added f projector that was set by agreement with VASP.", "Sm's empty 4f level may really lie below the conduction band, and narrow the gap.", "r²SCAN+rVV10 puts Cu's and Ag's filled d levels too high, so such a compound's gap is typically 0.6 to 1.1 eV too narrow, and can close."], "caution": "Some of these results are doubtful; see the notes after them.", "structure": {"cell": {"a": 4.165, "b": 14.339, "c": 14.424}, "sites": [["Rb", "4c", 0, 0.1086, 0.25], ["Sm", "8f", 0, 0.3652, 0.0628], ["Cu", "4c", 0, 0.838, 0.25], ["Se", "4a", 0, 0, 0], ["Se", "4c", 0, 0.43, 0.25], ["Se", "8f", 0, 0.2638, 0.6132]], "relaxed_in": "r²SCAN+rVV10", "starting_structure": "a measured one from the Crystallography Open Database"}, "values": {"conductivity_W_per_m_K": null}, "ground_state": {"method": "r²SCAN+rVV10", "program": "our DFT code", "energy_above_hull_meV_per_atom": 0, "magnetic_order_without_4f_moments": "none"}, "notes_on_the_results": {"notes": ["The conductivity isn't settled, since in displacements as large as thermal motion's at 600 K the cubic forces are 30.3% of the harmonic ones, and we trust force constants of the lattice at rest only up to 30%. Its phonons' widths are on average 5.4% of their frequencies. The fitted force constants give no imaginary phonon.", "The solution itself came to 1.04 W/(m K), as a mean over directions. That and the figures below may be far off, and count as no values. In our tests, crystals that were too anharmonic mostly came out at 0.4 to 0.9 times their measured conductivities, but CuI at 4 times. The force constants were fitted to the forces in 86 randomly displaced supercells, with Born charges found by perturbation theory in our DFT code with r²SCAN.", "By direction, the solution came to 1.42 W/(m K) along a, 0.83 along b and 0.86 along c.", "The heat capacity is 1.53 MJ/(m³ K). In displacements as large as classical thermal motion's, the cubic forces are 30% of the harmonic ones. The strongest bonds set that figure, which says little of a loosely held atom. Over all the modes, most of which carry little heat, the phonons' widths are on average 5.4% of their frequencies, and would be 3.2% without four-phonon scattering. Four-phonon collisions make 21% of the scattering of those that carry the heat.", "Half of the heat is carried by phonons below 34 cm⁻¹, and nine tenths below 82, in a spectrum that reaches 216. Half is carried by free paths of over 15 nm, in modes that hold 0.92% of the heat capacity. Half is carried by phonons that are faster than 1.8 km/s, and half by those that live longer than 7.2 ps. These medians follow whichever modes still carry the heat, so more scattering can raise them.", "By frequency, in steps of 20 cm⁻¹ from zero, the shares of the heat are 23, 37, 22, 8, 4 and 2%, with 4% above 120. By branch, counted from the lowest at each wavevector, the first 6 carry 24, 23, 19, 8, 6 and 2%, and the other 42 together 19%.", "These are the 8 modes with the largest shares of the heat on this mesh of 650 wavevectors, each with its number of equivalent wavevectors, its frequency, speed and lifetime, and their joint share: branch 3 at q = (0, 1/5, 0), ×2, 16 cm⁻¹, 3.4 km/s, 57 ps, 3.8%; branch 3 at q = (0, 0, 1/5), ×2, 18 cm⁻¹, 3.6 km/s, 35 ps, 2.6%; branch 3 at q = (0, 1/5, 1/5), ×4, 23 cm⁻¹, 3.3 km/s, 22 ps, 2.4%; branch 2 at q = (1/13, 1/5, 0), ×4, 16 cm⁻¹, 2.1 km/s, 37 ps, 2.0%; branch 2 at q = (1/13, 1/5, 1/5), ×8, 20 cm⁻¹, 2.2 km/s, 19 ps, 2.0%; branch 1 at q = (0, 1/5, 1/5), ×4, 12 cm⁻¹, 1.8 km/s, 54 ps, 1.9%; branch 2 at q = (1/13, 0, 1/5), ×4, 18 cm⁻¹, 2.3 km/s, 28 ps, 1.8%; branch 1 at q = (1/13, 1/5, 1/5), ×8, 18 cm⁻¹, 2.1 km/s, 19 ps, 1.8%. The modes nearest Γ also stand for the longer waves that the mesh misses, so their shares, and those of the lowest frequencies, depend on the mesh. The four-phonon rates are sampled at random, so the lifetime and share of a mode that is scattered mostly that way can be far off.", "It would be 28% higher without four-phonon scattering, the same with one isotope of each element, and 1% lower by relaxation times, which treat every collision as resisting the flow. Tunnelling between modes gives 19% of it, or 0.20 W/(m K), which is left out of the shares of the heat above. Our own correction for the longest sound waves, which phono3py's mesh samples poorly, gives 9% of the conductivity. In grains of 100 nm, whose walls scatter every phonon, it is 0.86 W/(m K), or 83% as much. That includes 0.20 W/(m K) of tunnelling, which was calculated again with the walls' scattering added to the modes' widths. Of the heat in those grains, tunnelling aside, half is carried below 39 cm⁻¹ and nine tenths below 91, and the lowest three branches carry 59%. With tunnelling, the conductivity within such a grain is 1.24 W/(m K) along a, 0.64 along b and 0.70 along c. Tunnelling isn't calculated again for the mean values without four-phonon scattering and with one isotope of each element, but is held at 0.20 W/(m K).", "By the fitted force constants, the lowest optical mode at Γ is 28 cm⁻¹, with 43% of its kinetic energy on Se (20% on Se3 and 20% on Se1), 42% on Sm and 14% on Rb; and the lowest mode of the waves that double the cell, at q = (0, 0, 1/2), is 20 cm⁻¹, moving the atoms mostly along b, with 42% of its kinetic energy on Sm and 41% on Se (20% on Se3 and 13% on Se1). Under 40 cm⁻¹ the fit can be off by tens of cm⁻¹, and can hide a weak instability. A mode can be low because its atoms are heavy, so these shares needn't show which atom is held most loosely.", "At 600 K its phonons are strongly damped. Heat then also shifts their frequencies, which is left out, and can change the value by a third or more. The 4f levels of Sm, which scatter phonons and hold heat in a real crystal, are left out.", "A separate calculation of its harmonic spectrum, by frozen waves, found no imaginary mode at its own wavevectors."]}, "run_times": {"this_property": ["Drawing of randomly displaced supercells: 2 s on 4 vCPUs (AMD EPYC).", "Our DFT code, r²SCAN+rVV10 single point, 90 runs: from 14 s (48 atoms, 4 k-points) to 87 s (80 atoms, 12 k-points) on 16 vCPUs (AMD EPYC), summing to 46 min.", "Our DFT code, r²SCAN DFPT permittivity and Born charges with their ground state (16 atoms, 80 k-points, 384-point k-mesh for the field's response in a reduced basis): 12 min on 16 vCPUs (AMD EPYC).", "phono3py and FourPhonon, phonon Boltzmann transport with three-phonon scattering and randomly sampled four-phonon processes, after a fit of force constants to given forces (16 atoms, 650 three-phonon q-points): 4.4 min on 16 vCPUs (Intel Xeon).", "Together these used 16 vCPU-hours."]}}